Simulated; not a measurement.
{"material": "W(110) on MgSiN₂(100) (β-NaFeO₂ structure)", "family": "metal films on covalent crystals", "design": {"metal": "W(110)", "substrate": "MgSiN2(100)"}, "interface": "W(110) on MgSiN₂(100) (β-NaFeO₂ structure)", "metal_structure": "bcc", "model": "A clean film on a clean face, at 0 K. It is strained to a common cell with at least six of its atoms to a layer, and never to a smaller one or a multiple of that, even where the two lattices match, so it usually meets the face at many different sites. The work of adhesion is the work to part them, or twice the metal's surface energy if that is less. The contact angle follows from it by the Young–Dupré equation.", "method": "r²SCAN+rVV10 with PAW at 450 eV, in the DFT code. The learned potential PET-MAD searched for the face's reconstruction and the film's placing, and DFT relaxed the lowest that it found, with the ceramic's lower half held and the film's outer layers rigid. There is no dipole correction. Each material's crystal and surface energy, and an insulator's band edges, were calculated once beforehand, and aren't among this design's timed runs.", "check_against_measurements": {"summary": "This method failed its check. The work of adhesion was compared with published wetting, mostly read at second hand. Nearly all is of liquid drops, whose works were divided by 0.78, the median ratio of the liquids' measured tensions to the calculated surface energies. On 27 pairs, changes were 0.65 J/m² off, where 0.45 was allowed and predicting none gives 0.61, and the values were 0.7 J/m² too high on average, perhaps because the measured faces were oxidised. Changes of metal on one crystal were 0.44 off, against 0.70, and changes of crystal 0.92, against 0.36. The angle was not scored, and the height and the barrier are unchecked. Only six of the listed crystals were compared, and no film of Sb, Bi or a compound.", "properties": {}}, "caution": "Some of these results are doubtful; see the notes after them.", "work_of_adhesion_J_per_m2": 2.54, "work_to_part_J_per_m2": 2.54, "work_to_part_before_sides_relax_J_per_m2": 3.93, "work_to_part_by_PET_MAD_J_per_m2": 2.05, "given_back_as_sides_relax_J_per_m2": {"film": 0.29, "ceramic": 1.1}, "contact_angle_degrees": 110, "metal_surface_energy_J_per_m2": 3.91, "ceramic_surface_energy_mean_of_both_faces_J_per_m2": 2.28, "first_layer_above_highest_ceramic_atom_angstrom": 1.7, "first_layer_to_nearest_ceramic_atom": {"W–N": {"least_angstrom": 2.11, "mean_angstrom": 2.67, "film_atoms": 9, "film_atoms_near_the_least": 6, "near_means_within_angstrom": 0.35}, "W–Mg": {"least_angstrom": 2.66, "mean_angstrom": 3.12, "film_atoms": 9, "film_atoms_near_the_least": 3, "near_means_within_angstrom": 0.35}, "W–Si": {"least_angstrom": 2.6, "mean_angstrom": 3.07, "film_atoms": 9, "film_atoms_near_the_least": 5, "near_means_within_angstrom": 0.35}}, "in_the_top_angstrom_of_a_cell_of_the_bare_face": "3 N, 2 Mg and 2 Si", "area_angstrom2": 64.2, "film_principal_strains": [0.0499, -0.0391], "angle_as_laid_between_film_shortest_in_plane_bond_and_face_shortest_repeat_degrees": 14.5, "k_mesh": [3, 3, 1], "electron_barrier_with_HSE06_edges_eV": 2.77, "ceramic_HSE06_gap_on_its_mesh_eV": 5.58, "barrier_range_over_the_middle_atoms_eV": 0.59, "barrier_definition": "The bulk's HSE06 conduction edge, lined up on the electrostatic potential at the slab's middle atoms, less the slab's r²SCAN+rVV10 Fermi level. The range is the span of those atoms' line-ups. That span is between single sites of a thin, relaxed slab, and isn't the mean's error. In 173 test designs the innermost atoms alone moved the mean by at most about 0.25 eV.", "bulk_HSE06_and_r2SCAN_edges_seconds_on_16_CPUs": 57, "crystals": ["MgSiN₂ is indexed in Pna21, with a = 5.263 Å, b = 6.444 Å, c = 4.979 Å, as DFT relaxed it. It started from the Materials Project's entry mp-3677, which PET-MAD relaxed first."], "structure_relaxed_by_PET_MAD": {"cell_angstrom": [[-6.444, 4.979, 0.0], [-6.444, -4.979, 0.0], [0.0, 0.0, 28.776]], "elements": ["N", "N", "Mg", "Mg", "Si", "Si", "N", "N", "N", "N", "Si", "Si", "Mg", "Mg", "N", "N", "N", "N", "Mg", "Mg", "Si", "Si", "N", "N", "N", "N", "Si", "Si", "Mg", "Mg", "N", "N", "N", "N", "Mg", "Mg", "Si", "Si", "N", "N", "N", "N", "Si", "Si", "Mg", "Mg", "N", "N", "N", "N", "Mg", "Mg", "Si", "Si", "N", "N", "N", "N", "Si", "Si", "Mg", "Mg", "N", "N", "W", "W", "W", "W", "W", "W", "W", "W", "W", "W", "W", "W", "W", "W", "W", "W", "W", "W", "W", "W", "W", "W", "W", "W", "W", "W", "W", "W", "W", "W", "W", "W", "W", "W", "W", "W"], "positions_angstrom": [[-11.943, -0.466, 5.5], [-5.499, -0.466, 5.5], [-5.625, 2.503, 5.537], [-5.625, -2.476, 5.537], [-8.925, -2.378, 6.056], [-8.925, 2.601, 6.056], [-9.052, -0.76, 5.852], [-2.608, -0.76, 5.852], [-3.867, 1.714, 6.28], [-10.311, 1.714, 6.28], [-4.124, -0.045, 6.349], [-10.567, -0.045, 6.349], [-7.215, -0.059, 6.391], [-0.771, -0.059, 6.391], [-7.428, -2.954, 6.592], [-7.428, 2.024, 6.592], [-10.654, -0.424, 8.116], [-4.21, -0.424, 8.116], [-4.063, 2.438, 8.281], [-4.063, -2.541, 8.281], [-7.239, -2.474, 8.318], [-7.239, 2.505, 8.318], [-7.064, -0.756, 8.411], [-7.064, 4.223, 8.411], [-5.841, 1.727, 8.925], [-5.841, -3.252, 8.925], [-5.635, 0.001, 9.025], [-12.079, 0.001, 9.025], [-8.874, -0.06, 9.099], [-2.43, -0.06, 9.099], [-8.664, -2.935, 9.228], [-8.664, 2.043, 9.228], [-11.878, -0.44, 10.715], [-5.46, -0.445, 10.722], [-5.658, 2.438, 10.857], [-5.66, -2.553, 10.859], [-8.868, -2.476, 10.947], [-8.866, 2.482, 10.928], [-9.028, -0.753, 11.041], [-2.615, -0.759, 11.066], [-3.843, 1.754, 11.607], [-10.292, 1.734, 11.57], [-4.056, 0.025, 11.636], [-10.464, -0.003, 11.65], [-7.219, -0.113, 11.766], [-0.782, -0.03, 11.649], [-7.462, -2.931, 11.948], [-7.441, 1.999, 11.859], [-10.597, -0.465, 13.341], [-4.322, -0.397, 13.308], [-4.055, 2.401, 13.632], [-4.121, -2.478, 13.511], [-7.284, -2.607, 13.671], [-7.271, 2.563, 13.504], [-7.141, -0.874, 13.866], [-6.971, 4.257, 13.52], [-6.013, 1.681, 14.301], [-5.804, -3.295, 14.272], [-5.657, -0.027, 14.365], [-12.021, -0.048, 14.281], [-8.853, 0.254, 14.239], [-2.476, -0.315, 14.248], [-8.59, -3.089, 14.829], [-8.744, 2.376, 14.377], [-19.436, 1.154, 16.568], [-17.421, -0.63, 16.656], [-16.554, 2.246, 16.614], [-15.304, -2.295, 16.418], [-14.531, 0.52, 16.682], [-20.409, -1.517, 16.307], [-12.403, -1.136, 16.642], [-18.242, -3.353, 16.448], [-22.526, 0.013, 16.776], [-21.015, 0.543, 18.794], [-18.895, -1.161, 18.748], [-18.152, 1.609, 18.8], [-16.74, -2.78, 18.811], [-15.988, -0.058, 18.823], [-15.288, 2.727, 18.798], [-13.865, -1.719, 18.818], [-13.138, 1.087, 18.804], [-11.013, -0.586, 18.844], [-19.589, 1.07, 21.041], [-17.441, -0.59, 21.041], [-16.725, 2.176, 21.041], [-15.293, -2.25, 21.041], [-14.577, 0.516, 21.041], [-20.305, -1.696, 21.041], [-12.429, -1.143, 21.041], [-18.157, -3.356, 21.041], [-22.453, -0.037, 21.041], [-21.021, 0.516, 23.276], [-18.873, -1.143, 23.276], [-18.157, 1.623, 23.276], [-16.725, -2.803, 23.276], [-16.009, -0.037, 23.276], [-15.293, 2.729, 23.276], [-13.862, -1.696, 23.276], [-13.146, 1.069, 23.276], [-10.998, -0.59, 23.276]]}, "structure_relaxed_by_DFT": {"cell_angstrom": [[-6.444, 4.979, 0.0], [-6.444, -4.979, 0.0], [0.0, 0.0, 28.776]], "elements": ["N", "N", "Mg", "Mg", "Si", "Si", "N", "N", "N", "N", "Si", "Si", "Mg", "Mg", "N", "N", "N", "N", "Mg", "Mg", "Si", "Si", "N", "N", "N", "N", "Si", "Si", "Mg", "Mg", "N", "N", "N", "N", "Mg", "Mg", "Si", "Si", "N", "N", "N", "N", "Si", "Si", "Mg", "Mg", "N", "N", "N", "N", "Mg", "Mg", "Si", "Si", "N", "N", "N", "N", "Si", "Si", "Mg", "Mg", "N", "N", "W", "W", "W", "W", "W", "W", "W", "W", "W", "W", "W", "W", "W", "W", "W", "W", "W", "W", "W", "W", "W", "W", "W", "W", "W", "W", "W", "W", "W", "W", "W", "W", "W", "W", "W", "W"], "positions_angstrom": [[-11.943, -0.466, 5.5], [-5.499, -0.466, 5.5], [-5.625, 2.503, 5.537], [-5.625, -2.476, 5.537], [-8.925, -2.378, 6.056], [-8.925, 2.601, 6.056], [-9.052, -0.76, 5.852], [-2.608, -0.76, 5.852], [-3.867, 1.714, 6.28], [-10.311, 1.714, 6.28], [-4.124, -0.045, 6.349], [-10.567, -0.045, 6.349], [-7.215, -0.059, 6.391], [-0.771, -0.059, 6.391], [-7.428, -2.954, 6.592], [-7.428, 2.024, 6.592], [-10.654, -0.424, 8.116], [-4.21, -0.424, 8.116], [-4.063, 2.438, 8.281], [-4.063, -2.541, 8.281], [-7.239, -2.474, 8.318], [-7.239, 2.505, 8.318], [-7.064, -0.756, 8.411], [-7.064, 4.223, 8.411], [-5.841, 1.727, 8.925], [-5.841, -3.252, 8.925], [-5.635, 0.001, 9.025], [-12.079, 0.001, 9.025], [-8.874, -0.06, 9.099], [-2.43, -0.06, 9.099], [-8.664, -2.935, 9.228], [-8.664, 2.043, 9.228], [-11.875, -0.447, 10.709], [-5.459, -0.451, 10.714], [-5.659, 2.435, 10.863], [-5.663, -2.551, 10.871], [-8.871, -2.48, 10.948], [-8.864, 2.481, 10.922], [-9.03, -0.756, 11.033], [-2.612, -0.76, 11.046], [-3.847, 1.748, 11.605], [-10.292, 1.731, 11.553], [-4.05, 0.013, 11.633], [-10.463, -0.006, 11.648], [-7.218, -0.114, 11.777], [-0.782, -0.028, 11.646], [-7.476, -2.942, 11.946], [-7.446, 1.988, 11.833], [-10.596, -0.463, 13.334], [-4.305, -0.441, 13.283], [-4.063, 2.41, 13.652], [-4.1, -2.505, 13.51], [-7.283, -2.605, 13.678], [-7.26, 2.54, 13.488], [-7.125, -0.879, 13.821], [-6.954, 4.229, 13.484], [-6.004, 1.638, 14.247], [-5.799, -3.296, 14.228], [-5.63, -0.062, 14.349], [-12.032, -0.047, 14.279], [-8.826, 0.231, 14.25], [-2.453, -0.347, 14.234], [-8.561, -3.125, 14.873], [-8.724, 2.352, 14.367], [-19.437, 1.153, 16.547], [-17.429, -0.644, 16.651], [-16.586, 2.216, 16.633], [-15.295, -2.279, 16.439], [-14.522, 0.5, 16.666], [-20.386, -1.589, 16.405], [-12.346, -1.126, 16.627], [-18.2, -3.333, 16.452], [-22.527, -0.011, 16.77], [-20.996, 0.541, 18.762], [-18.872, -1.15, 18.741], [-18.133, 1.619, 18.785], [-16.719, -2.778, 18.791], [-15.964, -0.059, 18.796], [-15.267, 2.734, 18.779], [-13.852, -1.712, 18.786], [-13.117, 1.098, 18.761], [-10.998, -0.586, 18.828], [-19.568, 1.074, 21.013], [-17.42, -0.586, 21.013], [-16.704, 2.18, 21.013], [-15.272, -2.246, 21.013], [-14.556, 0.52, 21.013], [-20.284, -1.692, 21.013], [-12.408, -1.139, 21.013], [-18.136, -3.352, 21.013], [-22.432, -0.033, 21.013], [-21.0, 0.52, 23.248], [-18.852, -1.139, 23.248], [-18.136, 1.627, 23.248], [-16.704, -2.799, 23.248], [-15.988, -0.033, 23.248], [-15.272, 2.733, 23.248], [-13.84, -1.692, 23.248], [-13.124, 1.074, 23.248], [-10.976, -0.586, 23.248]]}, "notes_on_the_results": {"warnings": ["The ceramic's top, from which the height is taken, is at its highest N, and 0.41 Å above the bare face's. Of the atoms in its outer 1 Å, 4 of 6 N have risen by 0.13 to 0.41 Å, 2 of 4 Si have risen by 0.38 to 0.45 Å, 1 of 6 N has sunk by 0.19 Å, 1 of 4 Si has sunk by 0.12 Å and 2 of 4 Mg have sunk by 0.17 to 0.19 Å. The rest have kept their heights within 0.1 Å."]}, "run_times": ["search of a film's placings with PET-MAD (100 atoms): 71 s on 16 vCPUs (Intel Xeon).", "r²SCAN+rVV10 relaxation of a slab, 5 runs (36 to 100 atoms): 24 to 408 s each on 16 vCPUs (AMD EPYC).", "r²SCAN+rVV10 levels of a slab (100 atoms): 80 s on 16 vCPUs (AMD EPYC)."]}